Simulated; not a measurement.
{"formula": "HfFe2SiC", "space_group": "Cmcm", "property": "magnetocrystalline anisotropy and orbital moments", "method": {"name": "r²SCAN with spin–orbit coupling, in the projected form, by second variation, summed by tetrahedra, without the spins' canting", "program": "dft", "known_error": "On 20 ferromagnetic metals in our tests, given their measured structures and orders, it had the measured easy direction for 16 and the anisotropy constant within a factor of two for 10, but another order can reverse its sign. r²SCAN has no unique form for spins that can tilt. On 60 random magnets with small cells, in the DFT code but with smearing, older PAW data and coarser k-meshes, the spin–orbit part in its multicollinear form, which we trust less, differed from the projected form's by a median of 21%, and had the other sign for 6."}, "notes": ["With so heavy an element, second variation can be a third off a self-consistent result.", "The anisotropy is for 0 K, and includes the dipolar energy. We haven't tested the orbital moments against measurements.", "The remaining notes are on the crystal's structure and ground state.", "r²SCAN puts the magnetic metals Cr, Fe and Co too low in energy beside many of their compounds, so one that has been made can seem unstable, most of all where that element is among its competing phases.", "r²SCAN can give a metal moments that are too large, or that the real one lacks, and can choose the wrong order."], "values": {"anisotropy_constant_MJ_per_m3": 0.89, "anisotropy_energy_meV_per_magnetic_atom": 0.17, "easy_axis": "b", "hard_axis": "a", "direction_is_clear_of_the_k_point_error": true, "orbital_moments_μB": {"spins along b": {"Fe": 0.059}, "spins along c": {"Fe": 0.053}}}, "structure": {"cell": {"a": 3.342, "b": 10.783, "c": 6.828}, "sites": [["Hf", "4c", 0, 0.4649, 0.25], ["Fe", "8f", 0, 0.1635, 0.0523], ["Si", "4c", 0, 0.7396, 0.25], ["C", "4a", 0, 0, 0]], "relaxed_in": "r²SCAN", "starting_structure": "a calculated one from the Alexandria database"}, "ground_state": {"method": "r²SCAN", "program": "dft", "energy_above_hull_meV_per_atom": 176, "magnetic_order": "antiferromagnetic"}, "notes_on_the_results": {"notes": ["In the calculated order, spins are parallel out to 2.60 Å, and opposed in all of the Fe–Fe pairs at 2.70 Å and in none at 3.34 Å. The real crystal's pattern can be another.", "Spin–orbit coupling is added to the collinear state by second variation. In r²SCAN the spin moments within atomic spheres are Fe ±1.73 μB.", "The easiest direction is b. Spins along c cost 0.172 meV per magnetic atom more, and along a, the hardest, 0.249. The barrier between the first two is K = 0.89 MJ/m³, to within about 0.03 from the k-points and how they are summed.", "In meV per magnetic atom, the energy along c less that along b is made of +0.144 from spin–orbit coupling in second variation with smearing, −0.003 from removing the smearing and +0.031 from the dipolar fields between the atoms (without a sample's shape). Half the change in each element's spin–orbit energy is Hf +0.011, Fe +0.135, Si −0.001, C −0.002. That splits what two elements cause together equally between them, and would add up to the first part if second order were exact.", "Orbital moments are means over a site's atoms, projected on orthogonalised (Löwdin) atomic orbitals, in second variation, and positive where parallel to the atom's spin.", "The dipolar part is summed over the spin density of the run without spin–orbit coupling. It leaves out each atom's field on itself, taking an atom to be all the points that lie nearest to it. With touching spheres as the atoms, it would be +0.026 meV per magnetic atom, in place of +0.031.", "In its projected form, r²SCAN sees the spin density only along the direction that is being tested, so a tilt of the spins away from that direction has no exchange field. Symmetry lets the spins cant when they lie along some of these directions. The projected form leaves out the energy of that canting, which can exceed the whole anisotropy, and reverse its sign.", "The finest k-mesh has 1,296 points. The directions' energies are summed on it by tetrahedra, which have no smearing but converge more slowly with the k-mesh. The density, the spin and orbital moments and the elements' shares have a Gaussian smearing of 0.1 eV. The PAW data and the cutoff, of 561 eV, are the defaults of the DFT code."]}, "run_times": {"this_property": ["r²SCAN single point (20 atoms, 162 k-points, spin-polarised): 27 s on 8 vCPUs (Intel Xeon).", "NumPy and SciPy, dipolar sum over the spin density: 8 s on 8 vCPUs (Intel Xeon).", "r²SCAN single point with force-theorem magnetic anisotropy, continued from the converged state (20 atoms, 162 k-points, 1,296-point k-mesh for the non-self-consistent bands, spin-polarised): 6.0 min on 8 vCPUs (Intel Xeon).", "Together these used 53 vCPU-minutes."]}}